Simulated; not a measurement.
{"formula": "LaBiZnFeO6", "space_group": "Pc", "property": "band gap and magnetic moments under pressure", "method": {"name": "r²SCAN+U (U = 2.5 eV on Fe), from cells of slightly less and more volume with the shape and atoms relaxed, at 0 K", "program": "dft", "known_error": "In our tests of r²SCAN on nine mostly stiff crystals without moments, the gap's dE/d ln V was on average 1.0 eV from the measured one and its dE/dP 7 meV per GPa, though a soft crystal's error per GPa can be many times that, and those tests say nothing of a magnet's slopes."}, "notes": ["The slopes leave out spin–orbit coupling, which can change them.", "The remaining notes are on the crystal's structure and ground state.", "In our tests on oxides, the gap in r²SCAN with a U missed measured ones by 0.5 eV on average, and was about as often too wide as too narrow.", "r²SCAN+U can choose the wrong magnetic order, or give one to a crystal that really has none."], "caution": "Some of these results are doubtful; see the notes after them.", "structure": {"cell": {"a": 5.479, "b": 6.44, "c": 9.355, "beta": 124.51}, "sites": [["La", "2a", 0, 0.1461, 0], ["Bi", "2a", 0.2295, 0.3253, 0.7398], ["Zn", "2a", 0.4805, 0.1237, 0.4861], ["Fe", "2a", 0.7516, 0.2919, 0.2599], ["O", "2a", 0.0616, 0.0859, 0.3028], ["O", "2a", 0.3661, 0.3896, 0.2014], ["O", "2a", 0.4685, 0.0941, 0.6906], ["O", "2a", 0.5598, 0.2174, 0.0094], ["O", "2a", 0.8198, 0.2111, 0.4888], ["O", "2a", 0.9405, 0.4496, 0.8128]], "relaxed_in": "r²SCAN+U (U = 2.5 eV on Fe)", "starting_structure": "a calculated one from the Alexandria database"}, "values": {"gap_slope_with_pressure_meV_per_GPa": -3.1, "gap_slope_with_log_volume_eV": 0.41, "least_direct_gap_slope_with_log_volume_eV": 0.18, "log_moment_slope_with_log_volume": 0.15, "hydrostatic_bulk_modulus_GPa": 129}, "ground_state": {"method": "r²SCAN+U", "program": "dft", "energy_above_hull_meV_per_atom": 136, "band_gap_eV": 0.43, "band_gap_with_spin_orbit_eV": 0.43, "magnetic_order": "antiferromagnetic"}, "notes_on_the_results": {"notes": ["With 2% less and more volume (steps of 0.02 in ln V), and the shape and atoms relaxed, in the same magnetic order, the pressure changes by +2.68 and −2.50 GPa, which is a bulk modulus of 129 GPa. Each 1% of volume changes a by 0.25%, b by 0.59% and c by 0.20%, and the angles too.", "The r²SCAN+U gap changes by −10 meV when squeezed and by +6 meV when stretched, so dE/d ln V is 0.41 eV and dE/dP is −3.1 meV per GPa.", "The least direct gap changes by −5 meV when squeezed and by +2 meV when stretched, so its dE/d ln V is 0.18 eV and its dE/dP is −1.4 meV per GPa. The two sides differ, so that slope is rough.", "The integral of the spin density's size, which is 0.51 μB per atom, changes by −0.31% when squeezed and by +0.29% when stretched, so d ln m/d ln V is 0.15.", "A slope of under 1 eV in the volume is within the method's error, so even its sign is unsure.", "The remaining notes are on the crystal's structure and ground state.", "The ground state's band edges weren't searched for again with spin–orbit coupling, so its gap with that may be too wide."]}, "run_times": {"this_property": ["r²SCAN+U relaxation in a fixed cell, 9 runs (40 atoms, 80 k-points, spin-polarised): from 2.0 min (2 steps) to 4.6 min (5 steps) on 16 vCPUs (AMD EPYC), summing to 32 min.", "r²SCAN+U single point with band energies, 3 runs (40 atoms, 80 k-points, spin-polarised): from 69 s (bands at 29 k-points) to 82 s (bands at 36 k-points) on 16 vCPUs (AMD EPYC), summing to 3.8 min.", "Together these used 9.5 vCPU-hours."]}}